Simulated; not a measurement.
{"formula": "NaZnPO4", "space_group": "P2_1/c", "property": "point defect", "of": {"defect": "interstitial Zn"}, "method": {"name": "HSE06 supercell at one k-point, with the atoms held where r²SCAN left them after a search in PBEsol, and corrected for its size", "program": "VASP 6.6.1, with our DFT code for the band gap and the permittivities, and pydefect 0.10.1 for the correction"}, "notes": ["Charges from +2 to 0 were calculated, in a supercell of 112 atoms whose images lie 12.4 Å apart. There, at one mean-value k-point, away from Γ, VASP relaxed seven defect structures with PBEsol, and then, with r²SCAN, the best at each charge that the defect held. A relaxation stops, often at its first step in the second functional, once it is predicted to gain under 4 meV more in the first or 8 meV in the second, and that gain is counted. One that runs out of steps may have up to 50 meV left. The size correction (after Kumagai and Oba) uses a static permittivity of 4.7 to 5.8 by axis.", "Each charge's spin was chosen at a k-point that splits degenerate levels, and in PBEsol unless another came close there, so a higher one may be the true one. Only its likeliest places were calculated, so a lower one may have been missed. Only the nearest neighbours are listed, so longer bonds may be left out.", "The remaining notes are on the crystal's structure and ground state.", "The gap in r²SCAN is typically 20 to 30% too narrow, by our tests."], "caution": "Some of these results are doubtful; see the notes after them.", "values": {"host_band_gap_eV": 5.87, "stable_charges": [2, 1, 0], "further_charges_may_be_stable": true, "transition_levels": [{"charges": "+2/+1", "above_valence_band_eV": 3.35, "below_conduction_band_eV": 2.52}, {"charges": "+1/0", "above_valence_band_eV": 3.42, "below_conduction_band_eV": 2.45}]}, "structure": {"cell": {"a": 5.201, "b": 9.957, "c": 8.991, "beta": 124.95}, "sites": [["Na", "4e", 0.2007, 0.1164, 0.4841], ["Zn", "4e", 0.3019, 0.6699, 0.5068], ["P", "4e", 0.4202, 0.0983, 0.2195], ["O", "4e", 0.1126, 0.1265, 0.202], ["O", "4e", 0.3055, 0.6441, 0.087], ["O", "4e", 0.4164, 0.1745, 0.0701], ["O", "4e", 0.4724, 0.553, 0.714]], "relaxed_in": "r²SCAN", "starting_structure": "a calculated one from the Materials Project"}, "ground_state": {"method": "r²SCAN", "program": "our DFT code", "energy_above_hull_meV_per_atom": 0, "magnetic_order": "none"}, "notes_on_the_results": {"notes": ["VASP then ran HSE06 on three of the defect's structures and on the perfect cell, with the atoms held. Those are the states that were stable in r²SCAN or might become so, and the hybrid hasn't tested any other charge. The valence-band top is the perfect cell's highest level, moved by r²SCAN's step from its k-point to the true top, and the gap of 5.9 eV is HSE06's by our DFT code.", "As the Fermi level rises through the gap, the defect's charge goes from +2 to +1, then 0. (+2/+1) lies 3.35 eV above the valence-band top and 2.52 eV below the conduction-band bottom. (+1/0) lies 3.42 eV above the valence-band top and 2.45 eV below the conduction-band bottom. No negative state was found to be stable in the gap.", "Counting from the valence-band top, the study from r²SCAN's energies, in the same gap, has (+2/+1) at 3.27 eV; (+1/0) at 3.38 eV.", "At a charge of +2, it has 6 O at 2.08 to 2.37 Å. At a charge of +1, with one unpaired electron and 60% of the atoms' spin on one Zn, it has 3 O at 2.12 to 2.21 Å. At a charge of 0, it has 6 O at 2.59 to 2.99 Å, 3 Zn at 2.87 to 3.14 Å and 2 Na at 3.11 Å.", "No run was made at a negative charge, since the search stops where PBEsol shows no level of the defect's own for more electrons, so such a state isn't ruled out.", "The charge +1 is stable by only 0.03 eV, which is within this method's error, so it may not be stable at all. HSE06 often makes so wide a gap too narrow, by a few tenths of an eV or, in the widest, by over 2 eV, so levels may lie further from one edge or both than is given, and one just inside the true gap may be missed.", "Another form of this crystal is 1 meV per atom lower, so this one may be unstable to a distortion that this supercell can't hold."], "on_the_method": {"known_error": "This sort of defect wasn't checked systematically, but donors' levels deeper than 0.1 eV were 0.3 eV from measured ones on average, and anion vacancies' 0.5 eV."}}, "run_times": {"this_property": ["Our DFT code, r²SCAN single point (28 atoms, 24 k-points): 13 s on 4 vCPUs (AMD EPYC).", "Our DFT code, HSE06 single point with band energies (28 atoms, 12 k-points, bands at 2 k-points): 97 s on 16 vCPUs (AMD EPYC).", "Our DFT code, r²SCAN single point with band energies (28 atoms, 72 k-points, bands at 4 k-points): 10 s on 16 vCPUs (AMD EPYC).", "Our DFT code, r²SCAN DFPT Γ-point phonons, permittivity and Born charges with their ground state (28 atoms, 24 k-points, further k-points of its own for the field's response): 45 s on 16 vCPUs (AMD EPYC).", "pydefect, finite-size charge corrections, 9 runs: 2 to 3 s each on 4 vCPUs (AMD EPYC), summing to 19 s.", "Its runs, timed or not, include those on the perfect crystal, and the semilocal search for the defect's structures."]}}